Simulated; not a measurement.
{"formula": "Sc2Mg3Zn2", "space_group": "Cmmm", "property": "magnetic ordering temperature, exchange couplings and magnons", "method": {"name": "r²SCAN linear response, with a classical Monte Carlo", "program": "The DFT code and UppASD 6.0.2"}, "notes": ["The spins are turned slightly, with all the electrons free to relax, and the energy is mapped on E = −Σ J e·e over pairs of unit vectors, so a positive J favours parallel spins.", "The Curie–Weiss temperature is much rougher than an ordering temperature, and can have the wrong sign where couplings compete.", "A coupling's neighbours are the number of such pairs that an atom of its first site has, on average."], "caution": "Some of these results are doubtful; see the notes after them.", "structure": {"cell": {"a": 4.279, "b": 20.43, "c": 3.298}, "sites": [["Sc", "4i", 0, 0.1691, 0], ["Mg", "2a", 0, 0, 0], ["Mg", "4j", 0, 0.4197, 0.5], ["Zn", "4j", 0, 0.2842, 0.5]], "relaxed_in": "r²SCAN", "starting_structure": "a calculated one from the Alexandria database"}, "values": {"neel_temperature_K": 121, "mean_field_temperature_K": 178, "curie_weiss_temperature_K": 167, "model_keeps_the_order": true, "magnon_bandwidth_meV": 284, "mean_spins_with_what_they_induce_μB": {"Sc": 0.53}, "chief_couplings": [{"pair": "Sc–Sc", "distance_Å": 3.3, "neighbours": 2, "spins": "parallel", "J_meV": 12.8}, {"pair": "Sc–Sc", "distance_Å": 3.94, "neighbours": 2, "spins": "parallel", "J_meV": 4.1}, {"pair": "Sc–Sc", "distance_Å": 4.28, "neighbours": 2, "spins": "parallel", "J_meV": 1.1}, {"pair": "Sc–Sc", "distance_Å": 5.14, "neighbours": 4, "spins": "parallel", "J_meV": 1.4}, {"pair": "Sc–Sc", "distance_Å": 5.4, "neighbours": 4, "spins": "parallel", "J_meV": 0.6}, {"pair": "Sc–Sc", "distance_Å": 7.94, "neighbours": 4, "spins": "parallel", "J_meV": 0.49}, {"pair": "Sc–Sc", "distance_Å": 8.77, "neighbours": 4, "spins": "opposed", "J_meV": 0.31}]}, "ground_state": {"method": "r²SCAN", "program": "dft", "energy_above_hull_meV_per_atom": 39, "magnetic_order": "antiferromagnetic", "kind_of_order_is_decided_in_this_method": false}, "notes_on_the_results": {"notes": ["In this calculation it is a metal.", "All of one atom's couplings add up to: Sc +46.1 meV. In such a sum each counts as positive where it favours this order. The model fades them out between 12 and 24 Å, and each sum is of the faded ones, though the chief couplings are given whole. In the model, parallel spins lie 1.4 meV per spin above this order, with the structure held.", "In the model this order is stable against every small turn, so no spiral, canting or other order lies lower.", "Moments this small change their size as they turn, which the model leaves out, so the temperatures may be wrong by a factor of two or more.", "The magnons are from linear spin-wave theory without anisotropy, and long waves travel at 16 km/s in the fastest direction. The long waves' speed in the slowest direction couldn't be settled. But the long waves depend too much on distant couplings for that to be given as a value. The higher magnons would be broadened by the electrons' spin flips. The model holds these small moments at a fixed size, so its magnons may be far off.", "The response is on a k-mesh of 360 points, with a smearing of 0.1 eV.", "A metal's distant couplings converge slowly. In our test on 142 metals of up to 16 atoms, by the force theorem, a k-mesh 1.5 times as fine, with the couplings faded out by 36 Å, changed the mean-field temperature by a median 1%. It changed those stiffnesses and magnon speeds that we would give as values by a median 3%, and one in ten by over 14%, and it reversed the order's stability against small turns in 9 of the metals.", "With all its spins parallel, the crystal lies 3.1 meV per spin above this order in r²SCAN, which is far more than in the model. The long magnons' speed rests on that energy, so the model's is doubtful.", "The remaining notes are on the crystal's structure and ground state.", "The magnetic order is undecided, since the lowest states are too close to rank with confidence. DFT often gives a metal weak moments that the real one lacks, so this one's may not be real."]}, "run_times": {"this_property": ["r²SCAN single point (14 atoms, 48 k-points, spin-polarised, light settings): 9 s on 4 vCPUs (AMD EPYC).", "r²SCAN single point with exchange couplings (14 atoms, 360 k-points, spin-polarised): 28 min on 16 vCPUs (Intel Xeon).", "UppASD, classical Heisenberg Monte Carlo temperature scan with the model's ground state and spin waves (4 spins and 1,608 couplings per cell, supercells of some thousands of spins): 12 min on 2 vCPUs (AMD EPYC).", "Together these used 7.8 vCPU-hours."]}}